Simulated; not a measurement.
{"formula": "Ca2Ir2Ge2C", "space_group": "C2/m", "property": "Bader charges", "method": {"name": "r²SCAN, with Bader's analysis of the density", "program": "our DFT code", "known_error": "In our tests on over 100 crystals, our DFT code's and VASP's mean charges of an element differed by 0.01 e in the median, and by about 0.3 e at most, in perchlorates, where our DFT code's match a calculation with all the electrons."}, "notes": ["A Bader charge is not an oxidation state: in a salt it's usually smaller, and in an alloy it also counts how the atoms share the space.", "Our own script averages the atoms' charges, and gives any maximum of the density on a bond between two like atoms of a non-metal or metalloid to those atoms.", "Electrons between the atoms, as in an electride, count as an atom's unless the density has a maximum there.", "The values leave out spin–orbit coupling."], "values": {"mean_charges_e": {"Ca": 1.41, "Ir": -0.73, "Ge": -0.24, "C": -0.88}, "mean_basin_volumes_Å3": {"Ca": 13.4, "Ir": 22.9, "Ge": 21.0, "C": 12.7}}, "structure": {"cell": {"a": 11.197, "b": 4.129, "c": 7.087, "beta": 128.95}, "sites": [["Ca", "4i", 0.4354, 0, 0.7042], ["Ir", "4i", 0.1929, 0, 0.0825], ["Ge", "4i", 0.156, 0, 0.6976], ["C", "2a", 0, 0, 0]], "relaxed_in": "r²SCAN", "starting_structure": "a calculated one from the Alexandria database"}, "ground_state": {"method": "r²SCAN", "program": "our DFT code", "energy_above_hull_meV_per_atom": 13, "magnetic_order": "none"}, "run_times": {"this_property": ["Our DFT code, r²SCAN single point with Bader charges (7 atoms, 720 k-points): 11 s on 16 vCPUs (AMD EPYC)."]}}